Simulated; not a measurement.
{"formula": "Ca4Ti3O10", "space_group": "I4/mmm", "property": "spin–orbit splittings at the band edges", "method": {"name": "r²SCAN with spin–orbit coupling", "program": "dft", "known_error": "In our tests on 11 semiconductors with no atom heavier than tellurium, r²SCAN's split-off energies were typically 5% under the measured ones (in Carrier and Wei, arXiv:cond-mat/0403409), while its gaps are usually too narrow, and its spin splittings have had only one test against measurement (Sakano et al., arXiv:1205.3005)."}, "notes": ["The bands, and so the gap, were made self-consistent with spin–orbit coupling, with no atom moved.", "The crystal has an inversion, which with time reversal keeps every level twofold, so no band's spins are split.", "Coordinates of k are in the reciprocal axes of the conventional cell.", "The remaining notes are on the crystal's structure and ground state.", "The gap in r²SCAN is typically 20 to 30% too narrow, by our tests."], "caution": "The crystal's structure or ground state is in some doubt; see the notes after the results.", "values": {"r²SCAN_gap_without_the_coupling_eV": 2.29, "r²SCAN_gap_with_the_coupling_eV": 2.29, "valence_top_at": "zone-boundary point k = (0.5, 0.5, 0)", "conduction_bottom_at": "Γ", "valence_spin_splitting_meV": 0, "valence_spin_splitting_coefficient_α_eV_Å": 0, "conduction_spin_splitting_meV": 0, "conduction_spin_splitting_coefficient_α_eV_Å": 0}, "structure": {"cell": {"a": 3.847, "c": 27.157}, "sites": [["Ca", "4e", 0, 0, 0.2968], ["Ca", "4e", 0, 0, 0.4309], ["Ti", "2a", 0, 0, 0], ["Ti", "4e", 0, 0, 0.1435], ["O", "4c", 0, 0.5, 0], ["O", "4e", 0, 0, 0.0709], ["O", "4e", 0, 0, 0.2141], ["O", "8g", 0, 0.5, 0.1418]], "relaxed_in": "r²SCAN", "starting_structure": "a calculated one from the Open Quantum Materials Database"}, "ground_state": {"method": "r²SCAN", "program": "dft", "energy_above_hull_meV_per_atom": 51, "magnetic_order": "none"}, "notes_on_the_results": {"notes": ["Without the coupling, neither edge is a threefold level that lies clear of the other bands, so no split-off energy is given.", "The remaining notes are on the crystal's structure and ground state.", "Another structure of this formula, one from the Materials Project in space group Pbca, lies 44 meV per atom below the crystal."]}, "run_times": {"this_property": ["r²SCAN+SOC single point with band energies (17 atoms, 49 k-points, with a search for the band edges over many further k-points): 23 s on 16 vCPUs (AMD EPYC)."]}}